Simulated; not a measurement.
{"formula": "Ti4TaNi5Sn5", "space_group": "R3m", "property": "optical response and colour of a metal", "method": {"name": "r²SCAN", "program": "dft", "known_error": "In our tests on 21 metals, its reflectance near 633 nm missed the measured one by 4 percentage points in the median, but by 19 to 28 in copper, TiN and AuAl₂, and in an earlier test by 38 in VN."}, "notes": ["The spectrum is that of independent particles, without local fields or spin–orbit coupling. The free electrons' damping isn't calculated, but taken as 0.1 eV. The transitions between bands are smeared by 0.1 eV, and their lifetimes, which would smooth peaks and dips, are left out.", "A reflectance is a flat surface's at normal incidence, and the colour is that of its mirror reflection in daylight. They and ε are means over polarisations. The film is free-standing and has that mean ε, and the sunlight is AM1.5G. The sphere is far smaller than the wavelength, and a value for a range is a mean over photon energy.", "The lowest plasmon is taken as the first energy at which ε₁ rises through zero with an ε₂ under 2, or under 5 if that zero is sharp. The strongest peak of energy loss can lie far higher. Over 8 eV ε₁ often grazes zero, so the plasmon can be many eV wide, and another zero could have counted. Its energy hasn't been tested against measurement."], "values": {"unscreened_plasma_energy_of_free_electrons_eV": 1.79, "least_unscreened_plasma_energy_over_polarisations_eV": 1.24, "polarisation_of_plasmon_and_onset": "across c", "lowest_plasmon_eV": 15.77, "interband_onset_eV": null, "reflectance_percent": {"450 nm": 51, "550 nm": 54, "633 nm": 54, "650 nm": 54}, "permittivity_at_633_nm": {"ε1": 19, "ε2": 27}, "interband_ε2": {"0.5 eV": 2.2, "0.75 eV": 2.0, "1 eV": 0.95, "1.25 eV": 3.3, "1.5 eV": 15, "2 eV": 27, "3 eV": 17, "5 eV": 9.3}, "colour_CIELAB": {"L*": 78, "a*": -1, "b*": 3, "C*": 3}, "sunlight_absorbed_by_an_opaque_piece_percent": 51, "daylight_through_a_10_nm_film_percent": 16, "width_of_hyperbolic_range_eV": 0.0, "absorption_of_a_small_sphere_in_water_um2_per_um3": {"400 to 700 nm": 9.8, "700 to 1350 nm": 1.1}, "mean_interband_ε2_from_800_to_2500_nm": 3.9}, "structure": {"cell": {"a": 4.182, "c": 51.255}, "sites": [["Ti", "3a", 0, 0, 0], ["Ti", "3a", 0, 0, 0.1986], ["Ti", "3a", 0, 0, 0.3993], ["Ti", "3a", 0, 0, 0.799], ["Ta", "3a", 0, 0, 0.5997], ["Ni", "3a", 0, 0, 0.0492], ["Ni", "3a", 0, 0, 0.2501], ["Ni", "3a", 0, 0, 0.4491], ["Ni", "3a", 0, 0, 0.6492], ["Ni", "3a", 0, 0, 0.8491], ["Sn", "3a", 0, 0, 0.0992], ["Sn", "3a", 0, 0, 0.3005], ["Sn", "3a", 0, 0, 0.4989], ["Sn", "3a", 0, 0, 0.6995], ["Sn", "3a", 0, 0, 0.8986]], "relaxed_in": "r²SCAN", "starting_structure": "a guess, made by putting other elements into another crystal's structure, and relaxing or resizing it with learned potentials"}, "ground_state": {"method": "r²SCAN", "program": "dft", "energy_above_hull_meV_per_atom": 14, "magnetic_order": "none"}, "notes_on_the_results": {"notes": ["The free electrons' plasma energy is 1.79 eV (2.0 across c and 1.2 along c). The plasmon is given for light polarised across c, where the crystal conducts best. That polarisation's ε₁ first rises through zero at 0.44 eV, but with an ε₂ of 5.8 that is too damped to count as a plasmon. The lowest zero that is sharp, or has little loss, is the plasmon at 15.77 eV.", "Up to 8 eV, the mean ε₂ of the transitions between bands has local peaks of 28 at 2.1 eV and 18 at 4.1 eV. For light polarised across c, the ε₂ of the transitions between bands is already over 1 at 0.3 eV, the lowest energy that is looked at, so no onset is given. A clear window, in which it stays under 1 just above the plasmon, is looked for only where the plasmon lies under 5 eV.", "The absorption of a small sphere of it in water has no strong, clear peak between 0.5 and 5 eV, but rises to 57 μm² per μm³ by 5 eV. The sphere's plasmon needs ε₁ near −3.5 and a small ε₂.", "From 0.45 eV to 0.50 eV, ε₁ is negative for one polarisation and positive for another. But to count as hyperbolic it has to be larger in size than ε₂ in both, and no such range is 0.05 eV wide. Within that stretch it comes nearest at 0.47 eV, where ε is 2.5 + 4.9i across c and −4.6 + 7.9i along c.", "The remaining notes are on the crystal's structure and ground state.", "The ground state's Fermi level lies about 0.4 eV above a gap of about 0.4 eV, with 1 electron between them for every 15 atoms."]}, "run_times": {"this_property": ["r²SCAN single point with independent-particle optics (15 atoms, 256 k-points, 239 bands, k·p interpolation between the k-points): 3.9 min on 4 vCPUs (AMD EPYC)."]}}